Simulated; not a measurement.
{"property": "core-level binding energies and their shifts (XPS)", "surface": "amorphous SiO₂ with 4.1 OH per nm²", "species": "W(CO)6 (hexacarbonyltungsten), adsorbed whole. No atom of it is within bonding distance of the surface. It accepts 2 hydrogen bonds.", "structure_from": "r²SCAN+rVV10 in our DFT code relaxed it, after a search with a learned potential. It's the lowest structure found in which the adsorbate stays whole, and its reactions, which may lead lower, weren't searched for. In that functional it lies at -0.77 eV from the clean slab and the free adsorbate.", "series": ["Core levels after adsorption of the metal carbonyls on amorphous SiO₂ with 4.1 OH per nm², changing the metal", "Core levels after adsorption of compounds of W on amorphous SiO₂ with 4.1 OH per nm², changing the ligands", "Core levels after adsorption of W(CO)6 on hydroxylated amorphous oxides, changing the oxide", "Core levels after adsorption of W(CO)6 on hydroxylated SiO₂, changing its form and face", "Core levels after adsorption of W(CO)6 on the metals, nitrides and oxides that meet in selective deposition, changing the surface", "Core levels after adsorption of W(CO)6 on amorphous SiO₂, changing how the surface is ended"], "slab": "The slab was cut from a glass that the learned potential PET-MAD-S 1.6 quenched from the melt, and that r²SCAN+rVV10 relaxed to zero stress. Its lower part is held, and the cut bonds there are capped with H or OH. That potential chose which silanols to condense, and annealed the top, and r²SCAN+rVV10 then chose among several forms. Here its cell has 66 O, 29 Si, 12 H, W and 6 C in all, on 1.45 nm², which makes 0.69 of the added species per nm². This is one patch of 1.5 nm² of one glass, whose sites differ from each other and from other patches'. It has strained small rings, and hollows about 5 Å deep. The clean face is metastable, as a rearranged form of a slab of 101 atoms lies about 1.6 eV lower in r²SCAN+rVV10.", "definition": "A binding energy is the energy that takes one electron out of that atom's core shell, with the other electrons relaxed and the nuclei held, as in the main line of an X-ray photoelectron spectrum (XPS). It counts from the clean face's vacuum level, with the substrate's own lines held where they are on the clean face, as spectra are aligned in practice. A measured spectrum counts from the sample's Fermi level, and so lies several eV lower, so it's the distances between the lines here, the substrate's included, that compare with one. A shift is this line less the other, so that a positive one is a higher binding energy. Its initial-state part is the change in the depth of the shell's Kohn–Sham level without a hole, and its final-state part is the rest, which is negative where the hole is better screened. Satellites, multiplets and vibrations are left out.", "method": "Plane-wave PAW DFT in VASP 6.6.1, in r²SCAN, HSE06 and PBEsol, all on that one structure, with a cutoff of 450 eV, real-space projectors, Gaussian smearing of 0.05 eV, the Γ point, and the Coulomb kernel cut off across the vacuum. The PAW files are O, Si_GW, H, W_sv_GW and C. Each energy is the difference of two self-consistent total energies, with and without the hole (ΔSCF). The hole is spherical and has no spin, and the rest of the core is frozen. The runs have no spin. The electron leaves the slab. Our own classical correction turns the thin slab, with a hole in every cell, into a thick solid with one hole. It treats the hole as a charge in a layered dielectric (after Komsa and Pasquarello, Phys. Rev. Lett. 110, 095505, 2013), whose permittivity is the slab's own answer to a field in r²SCAN. With a hole the bands' fillings are held, with few or no empty bands, so VASP's warnings of too few bands and of their order are expected. The energy is minimised until a step gains under 3 meV, or for at most 16 steps (twice, if those still gain over 30), in PBEsol from the ground state's orbitals, and then in each other functional from the last one's. That aims at the state which grows out of the ground state, though where the hole pulls an empty level down, electrons can drift into it. Charges are Bader's, from critic2, and count the hole's own. They're only a rough guide to a shift, since a hole makes its atom's basin swell, and the border between two atoms of one element moves easily. So a species' gain of Bader electrons overstates what the hole draws from the slab, most of all where its atom is bonded to the surface. A bond here is a distance within about 0.4 Å of the sum of two covalent radii.", "scale": "The calculation gives only differences, so each functional is made to match one measured line of each element, which no shift depends on: W 4f7/2 at 31.4 eV from the Fermi level in tungsten (as given by the X-Ray Data Booklet), with HSE06 made to match r²SCAN on a smaller cell of it; O 1s at 539.9 eV in H2O gas (as given by Ozaki et al., 2016); C 1s at 290.84 eV in CH4 gas (as given by Wang and Chong, 2025); Si 2p3/2 at 107.1 eV in SiH4 gas (our estimate from the 107.3 eV that Ozaki et al., 2016 give for Si 2p, which we take for the doublet's centre).", "known_errors": "Our lab check was on OH, water and small molecules on oxides, half of them on TiO₂. r²SCAN missed 14 measured shifts between two lines of one element in one sample by 0.30 eV on average, or 11% of their mean size (HSE06 by 0.31 eV and PBEsol by 0.29 eV), and by 1.1 at most, and had the right sign in 14 of the 14 of 0.2 eV or more. It missed 4 distances between lines of unlike elements by 0.34 eV on average, or 0.16% (HSE06 by 0.26 eV and PBEsol by 0.53 eV), and by 0.5 at most. That met our own marks. It had no case like this one, with such a species on this sort of substrate, so these values' errors may be larger. A transition metal's own line in a compound is less sure: r²SCAN missed 6 measured shifts of Ti, Cr, Fe and Co between gases by 0.45 eV on average, or 18% (HSE06 by 0.30 eV). The scale of W is set in a metallic crystal, and carries over to other materials less well. On such scales r²SCAN's binding energies of gases were off from measurements by -0.1 to +0.1 eV for Sn, -1.2 to -0.3 eV for Ti, -1.1 to -0.3 eV for Cr, +0.3 to +0.4 eV for Fe and +0.2 to +0.9 eV for Co (at most 0.3%), and no other element was tested. A distance between such a line and another element's has that error too, and shifts between like compounds should be surer. On the molecules by which we chose the PAW files, r²SCAN's shifts differed on average from those of all-electron PySCF, whose whole core relaxes, by 0.07 eV for W (1%; 4 molecules; 0.03 eV in the final-state part alone), 0.03 eV for O (2%; 8 molecules; 0.05 eV in the final-state part alone), 0.05 eV for C (1%; 10 molecules; 0.03 eV in the final-state part alone) and 0.18 eV for Si (7%; 6 molecules; 0.11 eV in the final-state part alone). In tests on a few insulators and semiconductors, a line moved by 0.03 eV on average and 0.16 at most with the holes twice as far apart, at the same coverage (21 holes, in PBEsol); by 0.03 eV on average and 0.10 at most with a thicker slab (9 holes, in PBEsol); by 0.01 eV on average and 0.08 at most with a finer k-mesh (15 holes, in PBEsol); by 0.03 eV on average and 0.13 at most with a cutoff of 600 eV and exact projectors (9 holes, in r²SCAN). Between our thin slabs of one compound, the distance of the substrate's own lines from each other varies by up to about 0.4 eV (0.7 in SrTiO₃). No shift of a surface species from a free molecule was checked against measurements, and such a one also has the error of the face's vacuum level. The lines are for this coverage, and include the field of the species in the other cells. In three PBEsol tests outside metals, a quarter of the coverage moved a line by 0.14 to 0.37 eV, or 14 to 27% of the species' change to the vacuum level. A line also depends on its structure: bonds 0.02 Å shorter moved one molecule's Hf 4f by 0.22 eV.", "substrate": {"about": "Its own lines are of a hole on one atom near the clean slab's middle, which is only 5 Å under its outermost atoms, moved by their initial-state shifts to the mean of that element's atoms there.", "binding_energy_eV": {"Si 2p3/2": {"r²SCAN": 108.86, "HSE06": 108.91, "PBEsol": 108.59}, "O 1s": {"r²SCAN": 538.2, "HSE06": 538.17, "PBEsol": 538.16}}, "standard_deviation_of_those_atoms'_levels_in_r²SCAN_eV": {"Si": 0.18, "O": 0.16}, "electronic_permittivity_in_the_slab's_middle_in_r²SCAN": 2.3, "change_of_the_vacuum_level_from_the_clean_face's_in_r²SCAN_eV": 0.09}, "lines": [{"line": "W 4f7/2", "atom": "W1", "which_is": "W in W(CO)6 (which has no bond to the surface), bonded to 6 C", "atoms_like_it_with_itself": 1, "bond_lengths_ang": {"C": [2.0, 2.04, 2.04, 2.06, 2.06, 2.08]}, "height_over_the_clean_face's_outermost_heavy_atom_ang": 0.7, "binding_energy_eV": {"r²SCAN": 37.57, "HSE06": 37.29, "PBEsol": 37.48}, "in_r²SCAN": {"bader_charge_without_and_with_the_hole_e": [1.58, 1.32], "species'_gain_of_bader_electrons_with_the_hole": 0.05, "correction_for_the_hole's_images_already_included_eV": 2.43}}, {"line": "O 1s", "atom": "O2", "which_is": "O in W(CO)6 (which has no bond to the surface), bonded to C", "atoms_like_it_with_itself": 6, "bond_lengths_ang": {"C": [1.14]}, "height_over_the_clean_face's_outermost_heavy_atom_ang": 3.7, "binding_energy_eV": {"r²SCAN": 539.13, "HSE06": 539.12, "PBEsol": 539.1}, "shifts": [{"from": "the substrate's own line", "eV": {"r²SCAN": 0.92, "HSE06": 0.95, "PBEsol": 0.93}, "initial-state_part_in_r²SCAN_eV": 1.73, "final-state_part_in_r²SCAN_eV": -0.81}], "in_r²SCAN": {"bader_charge_without_and_with_the_hole_e": [-1.13, -0.66], "species'_gain_of_bader_electrons_with_the_hole": 0.04, "range_of_the_like_atoms'_initial-state_shifts_from_this_one_eV": [-0.06, 0.28], "correction_for_the_hole's_images_already_included_eV": 2.5}}, {"line": "C 1s", "atom": "C3", "which_is": "C in W(CO)6 (which has no bond to the surface), bonded to O and W", "atoms_like_it_with_itself": 6, "bond_lengths_ang": {"O": [1.14], "W": [2.06]}, "height_over_the_clean_face's_outermost_heavy_atom_ang": -1.2, "binding_energy_eV": {"r²SCAN": 292.77, "HSE06": 293.13, "PBEsol": 292.72}, "in_r²SCAN": {"bader_charge_without_and_with_the_hole_e": [0.89, 0.35], "species'_gain_of_bader_electrons_with_the_hole": 0.04, "range_of_the_like_atoms'_initial-state_shifts_from_this_one_eV": [-0.06, 0.32], "correction_for_the_hole's_images_already_included_eV": 2.4}}], "agreement_of_the_functionals": {"shifts_whose_sign_they_agree_on": 1, "shifts_whose_sign_they_disagree_on": 0, "their_mean_span": "0.03 eV, or 3% of the shifts' mean size"}, "clean_face's_top_atoms'_binding_energies_in_r²SCAN_eV": ["O bonded to H and Si, 0.0 Å deep: 537.80", "O bonded to H and Si, 0.4 Å deep: 538.92", "O bonded to 2 Si, 2.8 Å deep: 538.15"], "structure": {"about": "In Å, with z along the outward normal. The atoms with lines are numbered, and the rest of the species and the slab's nearest atoms follow.", "cell_ang": [[12.048, 0.0, 0.0], [-0.184, 12.041, 0.0], [0.0, 0.0, 24.0]], "atoms": ["W1 0.00 0.00 0.00", "O2 -1.25 -0.12 2.93", "C3 0.74 0.20 -1.92", "C 0.59 -1.97 0.22", "O 0.85 -3.06 0.43", "C 1.82 0.59 0.81", "O 2.81 0.90 1.28", "C -0.79 -0.09 1.88", "O 1.10 0.37 -2.98", "C -1.75 -0.64 -0.73", "O -2.77 -1.03 -1.13", "C -0.57 1.96 -0.06", "O -0.89 3.06 -0.04", "H -4.10 0.31 -1.10", "H -4.12 -2.77 -0.95", "H -8.24 -0.68 -0.87", "O -4.78 0.99 -1.07", "O -9.58 -3.66 -1.97", "O -13.40 -6.89 -2.04", "O -8.68 -1.62 -3.38", "O -8.54 -1.61 -0.74", "O -4.51 -3.62 -1.18", "O -7.48 0.72 -1.31", "O -15.55 -8.62 -1.49", "Si -14.50 -7.95 -2.53", "O -13.71 -9.25 -3.16", "O -11.54 -9.38 -5.33", "O -7.92 1.67 -3.75", "O -13.99 -11.84 -4.24", "O -8.80 2.97 -1.54", "H -6.57 0.59 -0.99", "O -11.10 -5.72 -1.97"]}, "run_times": ["the ground state of a slab in VASP, in PBEsol and then r²SCAN and then HSE06, with its answer to a field (114 atoms): 1,339 s on 16 vCPUs (AMD EPYC).", "a core hole of a slab in VASP, in PBEsol and then r²SCAN and then HSE06, 3 runs (114 atoms): 827 to 1,111 s each on 16 vCPUs (AMD EPYC, Intel Xeon)."]}